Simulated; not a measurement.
{"formula": "MnCo3", "space_group": "I4/mmm", "property": "Bader charges", "method": {"name": "r²SCAN, with Bader's analysis of the density", "program": "our DFT code", "known_error": "In our tests on over 100 crystals, our DFT code's and VASP's mean charges of an element differed by 0.01 e in the median, and by about 0.3 e at most, in perchlorates, where our DFT code's match a calculation with all the electrons."}, "notes": ["Sites are numbered by element in the order of the structure's list, and are given only where an element's atoms differ by 0.05 e or more.", "A Bader charge is not an oxidation state: in a salt it's usually smaller, and in an alloy it also counts how the atoms share the space.", "Our own script averages the atoms' charges, and gives any maximum of the density on a bond between two like atoms of a non-metal or metalloid to those atoms.", "Electrons between the atoms, as in an electride, count as an atom's unless the density has a maximum there.", "The remaining notes are on the crystal's structure and ground state.", "r²SCAN puts the magnetic metals Cr, Fe and Co too low in energy beside many of their compounds, so one that has been made can seem unstable, most of all where that element is among its competing phases.", "r²SCAN can give a metal moments that are too large, or that the real one lacks, and can choose the wrong order."], "caution": "The crystal's structure or ground state is in some doubt; see the notes after the results.", "values": {"mean_charges_e": {"Mn": 0.46, "Co": -0.15}, "charges_of_unlike_sites_e": {"Co1": -0.22, "Co2": -0.21, "Co3": -0.03}, "mean_basin_volumes_Å3": {"Mn": 10.6, "Co": 11.8}}, "structure": {"cell": {"a": 4.019, "c": 11.407}, "sites": [["Mn", "4e", 0, 0, 0.1256], ["Co", "4c", 0, 0.5, 0], ["Co", "4d", 0, 0.5, 0.25], ["Co", "4e", 0, 0, 0.3763]], "relaxed_in": "r²SCAN", "starting_structure": "a calculated one from the Alexandria database"}, "ground_state": {"method": "r²SCAN", "program": "our DFT code", "energy_above_hull_meV_per_atom": 7, "magnetic_order": "ferromagnetic"}, "notes_on_the_results": {"notes": ["The remaining notes are on the crystal's structure and ground state.", "The crystal's relaxation moved far from the starting structure."]}, "run_times": {"this_property": ["Our DFT code, r²SCAN single point with Bader charges (8 atoms, 864 k-points, spin-polarised): 82 s on 4 vCPUs (AMD EPYC)."]}}